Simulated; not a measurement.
{"reaction": "AsH2Et → AsH2 + Et", "what": "Loss of Et from ethylarsine as a radical, in the gas", "ligands": {"Et": "ethyl"}, "about": "Each species is calculated as one uncharged molecule in vacuum, in its lowest form found, whatever its form in a real solid, liquid or vapour. Molecules are chosen to fill series, and some have never been made.", "series": ["Loss of Et from MH2Et as a radical, in the gas", "Loss of X from AsH2X as a radical, in the gas", "Loss of Et from AsEtZ2 as a radical, in the gas"], "method": {"program": "The DFT code, in Gaussian basis sets, with all electrons and scalar relativity (X2C).", "structures": "Shapes, conformers and spins were searched with the learned potential OrbMol-v2. The lowest few of each spin were then relaxed in PBE0-D3(BJ), which also gave the harmonic vibrations. That used x2c-TZVPPall on C and H, and the energies' basis on other atoms.", "energies": "Single points on those structures, each with a search for lower electronic states, in x2c-TZVPPall (quadruple zeta from K on) with added diffuse functions, and with no counterpoise correction. Open shells are unrestricted, and so is a singlet where that lowers it. Each species has the spin that is lowest in ωB97M-V, which is the main method. ωB97M(2) is a double hybrid.", "CCSD(T)": "On restricted Hartree–Fock orbitals, in x2c-TZVPPall, plus MP2's change on going to x2c-QZVPPall with added diffuse functions. Hf to Hg instead have cc-pwCVTZ-PP and cc-pwCVQZ-PP, with core potentials. The valence is correlated, with any shells just under it, and the rest is frozen. It isn't extrapolated to a complete basis.", "thermal_terms": "An ideal gas at 1 bar, of rigid rotors with PBE0-D3(BJ)'s unscaled harmonic vibrations. The entropy of modes under about 100 cm⁻¹ is damped by Grimme's formula. Only one conformer counts, so entropies and free energies of floppy molecules are rough. All the methods share these terms, and the spin–orbit shift.", "charges_and_bond_orders": "Intrinsic charges and spin populations come from the DFT code's own form of intrinsic atomic orbitals, and bond orders are Wiberg–Mayer indices in similar orbitals.", "spin_orbit_coupling": "Only degenerate radicals' first-order lowering is counted, from their PBE0 orbitals, or for a free atom from the DFT code's built-in PBE atom."}, "check_against_measurements": "On 36 measured main-group bond enthalpies (nearly all to H, halogens or alkyls, and none of them to Ga or In), ωB97M-V is off by a mean of 10 kJ/mol (3.1%), and passes the marks that were set beforehand. Its changes between like molecules are 18% off, and 40 of the 40 clear ones have the right sign. The other methods' mean errors are PBE0-D3(BJ) 4.7% on 39, r²SCAN-D4 5.4% on 39, ωB97M(2) 3.3%, CCSD(T) 3.3% on 38. Cases that the two ωB97M functionals were probably fitted to don't count for those.", "check_of_the_search": "Of 139 random reactions that were searched again, with 2.5 times the effort and other random starts, 0 of 263 species and 2 of 32 saddles came out over 4 kJ/mol lower. The largest fall in a barrier was 41 kJ/mol (13%). The reaction enthalpies moved by a mean of 0.1 kJ/mol (0.04%). That leaves out 1 whose repeat hadn't ended.", "products_less_reactants": {"enthalpy_at_298_K_kJ_per_mol": {"ωB97M-V": 251.2, "PBE0-D3(BJ)": 248.1, "r²SCAN-D4": 231.2, "ωB97M(2)": 261.4, "CCSD(T)": 254.8}, "agreement": "The 5 values agree on its sign. They span 30 kJ/mol, or 12% of ωB97M-V's.", "its_parts_kJ_per_mol": {"ωB97M-V electronic energy": 269.4, "spin–orbit shift": 0.0, "PBE0-D3(BJ) zero-point energy": -25.2, "heating to 298 K": 7.0}, "PBE0-D3(BJ)_entropy_at_298_K_J_per_mol_K": 178, "ωB97M-V_Gibbs_energy_at_1_bar_kJ_per_mol": {"298 K": 198, "500 K": 162, "700 K": 126}, "D3(BJ)_dispersion's_part_of_PBE0's_value_kJ_per_mol": 7.9}, "the_broken_bond_in_PBE0-D3(BJ)": {"ligand": "Et", "distances_Å": {"As–C": 1.975}, "bond_order": 0.99, "relaxed_force_constant_N_per_m": 232, "ligand's_intrinsic_charge_e": -0.13, "ligand's_Bader_charge_e": -0.24, "electronic_energy_to_part_the_unrelaxed_fragments_kJ_per_mol": 297, "their_relaxation_afterwards_kJ_per_mol": {"the rest": 0, "the ligand": -31}}, "ceilings_on_the_rate": {"method": "A rough ceiling, as no path was searched: the equilibrium constant, times the rate at which the two products would rejoin if every collision of hard spheres 5 Å across did so, and at most kT/h. A barrier to rejoining, a change of spin or the need to line up makes the real rate lower, perhaps by powers of ten. It's the forward rate alone, in the high-pressure limit, so a small molecule at a reactor's pressure can be far slower, and a surface far faster. The rates aren't checked against measurements, and an error of 10 kJ/mol changes one 8-fold at 300 °C. The methods share their entropies, whose error can be tenfold too, and isn't in the spread.", "200 °C": {"log10_of_the_rate_per_s": {"ωB97M-V": -8.5, "PBE0-D3(BJ)": -8.2, "r²SCAN-D4": -6.3, "ωB97M(2)": -9.6, "CCSD(T)": -8.9}, "spread_across_methods_in_powers_of_ten": 3.3, "in_ωB97M-V": {"set_by": "the products' parting", "ΔH_kJ_per_mol": 252, "log10_of_the_prefactor_of_exp(−ΔH/RT)_per_s": 19.3}}, "300 °C": {"log10_of_the_rate_per_s": {"ωB97M-V": -3.7, "PBE0-D3(BJ)": -3.4, "r²SCAN-D4": -1.9, "ωB97M(2)": -4.6, "CCSD(T)": -4.0}, "spread_across_methods_in_powers_of_ten": 2.8, "in_ωB97M-V": {"set_by": "the products' parting", "ΔH_kJ_per_mol": 252, "log10_of_the_prefactor_of_exp(−ΔH/RT)_per_s": 19.2}}, "400 °C": {"log10_of_the_rate_per_s": {"ωB97M-V": -0.3, "PBE0-D3(BJ)": -0.1, "r²SCAN-D4": 1.2, "ωB97M(2)": -1.1, "CCSD(T)": -0.6}, "spread_across_methods_in_powers_of_ten": 2.3, "in_ωB97M-V": {"set_by": "the products' parting", "ΔH_kJ_per_mol": 251, "log10_of_the_prefactor_of_exp(−ΔH/RT)_per_s": 19.2}}}, "species": [{"species": "AsH2Et", "name": "ethylarsine", "formula": "C2H7As", "spin": "singlet", "starts_relaxed": {"by the learned potential": 24, "by DFT, until clearly higher": 2}, "in_PBE0-D3(BJ)": {"bonds_to_the_centre": [{"ligand": "H", "count": 2, "distances_Å": {"As–H": 1.522}, "bond_order": 0.98, "relaxed_force_constant_N_per_m": 277, "ligand's_intrinsic_charge_e": -0.03}, {"ligand": "Et", "count": 1, "distances_Å": {"As–C": 1.975}, "bond_order": 0.99, "relaxed_force_constant_N_per_m": 232, "ligand's_intrinsic_charge_e": -0.13}], "angles_degrees": {"C–As–H": [95], "H–As–H": [92]}, "centre's_charge_e": {"intrinsic": 0.2, "Bader": 0.81}, "dipole_moment_D": 1.07, "highest_filled_level_eV": -7.18, "orbital_gap_eV": 6.88, "zero_point_energy_kJ_per_mol": 213.2, "entropy_at_298_K_J_per_mol_K": 302, "strongest_harmonic_infrared_bands_[cm⁻¹,km/mol]": [[2173, 99], [2185, 118], [3038, 35], [3107, 27], [3130, 24]], "atoms_Å": "As 0.000 0.000 0.000; H 0.257 -1.500 0.031; H -1.254 -0.189 -0.842; C -2.005 -1.012 1.938; C -0.950 0.056 1.730; H -1.571 -2.011 1.877; H -2.786 -0.947 1.178; H -2.483 -0.913 2.917; H -1.380 1.058 1.797; H -0.172 -0.001 2.495"}}, {"species": "AsH2", "name": "arsenic dihydride", "formula": "H2As", "spin": "doublet", "⟨S²⟩_in_ωB97M-V": 0.753, "starts_relaxed": {"by the learned potential": 8, "by DFT, until clearly higher": 3}, "in_PBE0-D3(BJ)": {"bonds_to_the_centre": [{"ligand": "H", "count": 2, "distances_Å": {"As–H": 1.523}, "bond_order": 1.0, "relaxed_force_constant_N_per_m": 280, "ligand's_intrinsic_charge_e": -0.01}], "angles_degrees": {"H–As–H": [91]}, "centre's_charge_e": {"intrinsic": 0.02, "Bader": 0.55}, "centre's_intrinsic_spin_population": 1.05, "dipole_moment_D": 0.19, "highest_filled_level_eV": -6.86, "orbital_gap_eV": 3.76, "zero_point_energy_kJ_per_mol": 32.2, "entropy_at_298_K_J_per_mol_K": 225, "strongest_harmonic_infrared_bands_[cm⁻¹,km/mol]": [[1001, 18], [2181, 99], [2194, 110]], "atoms_Å": "As 0.000 0.000 0.000; H -0.343 -0.314 1.450; H 1.233 -0.890 0.081"}}, {"species": "Et", "name": "ethyl radical", "formula": "C2H5", "smiles": "[CH2]C", "spin": "doublet", "⟨S²⟩_in_ωB97M-V": 0.753}], "run_times": ["search over shapes, conformers and spins, with the learned potential OrbMol-v2, 3 runs (3 to 10 atoms): 10 to 87 s each on 4 vCPUs (AMD EPYC, Intel Xeon).", "PBE0-D3(BJ) relaxations and vibrations, in the DFT code, 3 runs (3 to 10 atoms): 20 to 38 s each on 4 vCPUs (AMD EPYC).", "single points in four functionals, with PBE0's charges and bond orders, in the DFT code, 3 runs (3 to 10 atoms): 12 to 31 s each on 4 vCPUs (AMD EPYC).", "CCSD(T) in a triple-zeta basis, and MP2 in a quadruple-zeta one, in the DFT code (10 atoms): 16 s on 8 vCPUs (AMD EPYC).", "CCSD(T) in a triple-zeta basis, and MP2 in a quadruple-zeta one, in the DFT code, 2 runs (3 to 7 atoms): 5 to 9 s each on 4 vCPUs (AMD EPYC).", "PBE0-D3(BJ) single points of the two unrelaxed fragments, in the DFT code (3 atoms): 7 s on 4 vCPUs (AMD EPYC)."]}